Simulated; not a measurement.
{"formula": "Hf4CoNiAs2", "space_group": "Pm", "property": "magnetic ground state among collinear orders", "method": {"name": "r²SCAN", "program": "dft", "known_error": "On metals of V to Ni other than oxides and halides in our tests, it told rightly whether a magnet has a net moment or is an antiferromagnet in 82 of 96, made strong magnets' net moments 14% too large on average, and gave moments to 13 of 22 that have no magnetic order. Its competing phases and elements may have used any of our builds. Put on one zero, their energies agreed within 0.13 meV per atom in nine of ten, but about one magnetic run in fifty ended in another state."}, "notes": ["The moments are spins alone, and a site's is that within a sphere whose radius is about 0.4 of its atom's shortest bond.", "A label such as Hf1 counts that element's sites, in the structure's order.", "The values with spin–orbit coupling rest on a further run, with no atom moved and the spins started along c. All the others leave it out.", "r²SCAN puts the magnetic metals Cr, Fe and Co too low in energy beside many of their compounds, so one that has been made can seem unstable, most of all where that element is among its competing phases.", "Plain r²SCAN's moments in the antiferromagnetic metals that we tested were about right where the measured ones are large, but 1 to 2 μB too high where those are about 2 μB or less. Plain r²SCAN also gives moments, small or large, to many metals that have no magnetic order."], "caution": "Some of these results are doubtful; see the notes after them.", "values": {"magnetic_order": "antiferromagnetic", "kind_of_order_is_decided_in_this_method": true, "net_moment_μB_per_formula_unit": 0.0, "site_moments_μB": {"Hf1": [0.06, -0.06], "Co": [0.83, -0.83]}, "with_spin_orbit": {"sizes_of_spin_moments_μB": {"Co": 0.85}}, "without_it_on_the_same_k_points": {"sizes_of_spin_moments_μB": {"Co": 0.86}}, "list_of_orders": [{"order": "the ground state's order (spins opposed in all of the Co–Co pairs at 3.65 Å, all at 5.26 Å and none at 7.52 Å)", "energy_meV_per_magnetic_atom": -13.9}, {"order": "spins opposed in all of the Co–Co pairs at 3.65 Å, all at 5.26 Å and half at 7.52 Å", "energy_meV_per_magnetic_atom": -11.0}, {"order": "spins opposed in all of the Co–Co pairs at 3.65 Å, all at 5.26 Å and all at 7.52 Å", "energy_meV_per_magnetic_atom": -10.5}, {"order": "spins opposed in all of the Co–Co pairs at 3.65 Å, none at 5.26 Å and all at 7.52 Å (0.6 μB on Co)", "energy_meV_per_magnetic_atom": -3.9}, {"order": "no moments", "energy_meV_per_magnetic_atom": 0}]}, "structure": {"cell": {"a": 5.266, "b": 3.645, "c": 7.527, "beta": 108.98}, "sites": [["Hf", "1a", 0, 0, 0], ["Hf", "1a", 0.4649, 0, 0.4844], ["Hf", "1b", 0.0705, 0.5, 0.6508], ["Hf", "1b", 0.5344, 0.5, 0.1249], ["Co", "1a", 0.3949, 0, 0.8626], ["Ni", "1b", 0.1324, 0.5, 0.2731], ["As", "1a", 0.8976, 0, 0.3576], ["As", "1b", 0.6362, 0.5, 0.774]], "relaxed_in": "r²SCAN", "starting_structure": "a calculated one from the Open Quantum Materials Database"}, "ground_state": {"method": "r²SCAN", "program": "dft", "energy_above_hull_meV_per_atom": 8}, "notes_on_the_results": {"notes": ["By their coarse meshes of k-points, the list's energies can be several meV off.", "Spins are opposed in all of the Co–Co pairs at 3.65 Å and in all at 5.27 Å. The spins form alternating (110) layers, 2.9 Å apart.", "This is the lowest state found from 11 collinear starts. The list's distances and energies, per Co, are from rougher runs with fewer k-points, on the structure relaxed from parallel spins. With the two compared states relaxed and with the full k-points, this state lies 15.6 meV per Co below the state without moments. The list leaves out further states, from −2.1 up."]}}